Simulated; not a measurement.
{"formula": "Ba7SrPd3", "space_group": "Cm", "property": "orbital make-up of the electronic states", "method": {"name": "r²SCAN+rVV10, with Löwdin's projections of the states", "program": "our DFT code", "known_error": "In our tests on 61 crystals, our DFT code and VASP agreed within 0.05 eV on a centre and 1 point on a share nine times in ten, but another choice of orbitals often changes a share by 10 to 60% of itself, and typically moves a centre by 0.1 eV, or by 0.3 for an early metal's d and 0.7 for a metal's p."}, "notes": ["Our DFT code projects the states on free atoms' orbitals, made orthogonal by Löwdin's method, and our own script averages over energy, so counts and shares are approximate.", "A shell's centre is the mean energy of the middle 80% of its filled states, over all its element's atoms, and its marks are the means around their 10% and 90% points. Its count includes its share of the bonds, so a formally empty shell has one too.", "Energies are from the Fermi level, and states are counted down to −12 eV, or −17 for Ba 5p. A shell may have gaps between its marks, so its centre is a mean and needn't be a level. Weight in a distant band can pull a mark far out, and the centre too.", "Densities of states are of both spins, and are converged to about 5%, except beside narrow peaks and in dips. Those at the Fermi level are averaged over about 0.1 eV, so beside a steep edge they take in its tail.", "The rest of the states lies in shells that aren't named, such as most elements' outer s, or in no orbital, as between the atoms. Most metals' empty p shells aren't projected on, so their neighbours' counts and shares take in part of that weight.", "The empty d shells of Ba and Sr are projected on for the shares, and not for the counts.", "The d shells of Ba and Sr are wide enough to take in part of the neighbours' states, so their weight at the Fermi level can be too high.", "These states are calculated without spin–orbit coupling, which would split Ba 5p."], "values": {"filled_shells": {"Ba 5p": {"electrons_per_atom": 6.0, "centre_eV": -14.43, "lower_mark_eV": -14.6, "upper_mark_eV": -14.2}, "Pd 4d": {"electrons_per_atom": 9.7, "centre_eV": -3.08, "lower_mark_eV": -3.3, "upper_mark_eV": -2.9}}, "states_at_the_fermi_level_per_eV_per_atom": 0.49, "mean_states_per_eV_per_atom_in_ranges_from_the_fermi_level": {"−1.5 to 0 eV": 0.59, "−0.3 to 0 eV": 0.54, "0 to 0.3 eV": 0.84, "0 to 1.5 eV": 1.46}, "shares_at_the_fermi_level_percent": {"Ba 5d": 67, "Sr 4d": 6, "Pd 4d": 2, "the rest": 25}, "states_at_the_fermi_level_per_eV_per_atom_of_its_element": {"Ba 5d": 0.51, "Sr 4d": 0.29, "Pd 4d": 0.03}}, "structure": {"cell": {"a": 14.95, "b": 9.043, "c": 10.782, "beta": 133.63}, "sites": [["Ba", "2a", 0, 0, 0], ["Ba", "2a", 0.0715, 0, 0.6712], ["Ba", "2a", 0.5012, 0, 0.994], ["Ba", "4b", 0.253, 0.2445, 0.5054], ["Ba", "4b", 0.3178, 0.2429, 0.1626], ["Sr", "2a", 0.5618, 0, 0.6641], ["Pd", "2a", 0.2848, 0, 0.334], ["Pd", "4b", 0.0355, 0.2501, 0.8324]], "relaxed_in": "r²SCAN+rVV10", "starting_structure": "a calculated one from the Alexandria database"}, "ground_state": {"method": "r²SCAN+rVV10", "program": "our DFT code", "energy_above_hull_meV_per_atom": 8, "magnetic_order": "none"}, "notes_on_the_results": {"notes": ["Within 1.5 eV of the Fermi level the density of states, per eV and atom and averaged over about 0.1 eV, is highest (2.19) at +1.15 eV. Within 1.5 eV of the Fermi level it is lowest (0.12) at the lower end of that range."]}, "run_times": {"this_property": ["Our DFT code, r²SCAN+rVV10 single point with density of states, 2 runs (11 atoms, 5×5×5 k-mesh, 10×10×10 k-mesh for the density of states): 3.0 to 3.1 min each on 16 vCPUs (AMD EPYC).", "Of these, the runs added for the analysis of the shells (methods run: r²SCAN+rVV10) used 47 vCPU-minutes.", "Of these, the runs added for the analysis of the Fermi level (methods run: r²SCAN+rVV10) used 50 vCPU-minutes.", "A calculation may also rest on runs that weren't added for it."]}}